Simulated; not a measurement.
{"formula": "RhTe2", "space_group": "P-3m1", "property": "electron–phonon coupling and superconductivity", "method": {"name": "Harmonic phonons and their coupling to the electrons by linear response in PBEsol, with spin–orbit coupling, and then the isotropic Eliashberg equations, with an assumed μ* of 0.13, the conventional value (arXiv:cond-mat/9604124), which we take at the phonons' root mean square energy", "program": "dft", "known_error": "In our tests on 11 heavy superconductors it gave 0.4 to 3.4 times the measured transition temperatures, and typically 0.8 times."}, "notes": ["The mesh of phonons stands for a supercell 12 Å wide. The electrons' smearing of 0.4 eV, with which the phonons were calculated, can hide a weak charge-density wave. For the sums over the Fermi surface, the phonons and their coupling were interpolated onto a much denser mesh.", "Our own script gets the gap at 0 K, which is Δ and not 2Δ, from the isotropic transition by Mitrović's fit, the coherence length from that gap, and the penetration depth from λ and the plasma energy, as means over directions for a crystal without defects.", "It's in PBEsol since we don't run r²SCAN's linear response with spin–orbit coupling.", "The remaining notes are on the crystal's structure and ground state.", "A real form can lie above another if it is made at high pressure or temperature. DFT can also misrank two forms, as r²SCAN puts rutile above anatase, and hcp Co above bcc."], "caution": "Some of these results are doubtful; see the notes after them.", "values": {"electron_phonon_coupling_lambda": 0.61, "lambda_by_the_element_that_moves": {"Rh": 0.19, "Te": 0.42}, "three_lowest_branches_share_of_lambda_percent": 63, "most_strongly_coupled_share_of_the_zone_that_gives_half_of_lambda_percent": 38, "superconducting_temperature_K": 1.8, "superconducting_temperature_at_other_mu_star_K": {"0.10": 2.6, "0.16": 1.1}, "superconducting_temperature_anisotropic_K": 1.8, "superconducting_temperature_by_mcmillans_formula_K": 2.0, "superconducting_temperature_by_allen_and_dynes_formula_K": 2.1, "superconducting_gap_meV": 0.27, "gap_spread_percent": 42, "london_penetration_depth_nm": 49, "coherence_length_nm": 320, "sommerfeld_coefficient_with_phonon_enhancement_mJ_per_K2_per_mol_of_formula_units": 6.0, "states_of_both_spins_at_fermi_level_per_eV_per_atom": 0.53, "plasma_energy_eV": 5.2, "root_mean_square_fermi_speed_1e6_m_per_s": 0.67, "coupling_weighted_logarithmic_mean_phonon_energy_meV": 10, "coupling_weighted_root_mean_square_phonon_energy_meV": 14, "lambda_times_mean_square_phonon_energy_meV2": 110, "phonon_energy_below_which_half_of_lambda_lies_meV": 9.7, "highest_phonon_energy_meV": 25}, "measured": ["Measured on RhTe2 (pyrite type, Pa-3): superconducting temperature 1.51 K (low-temperature modification).", "Measured on RhTe2 (C2, Pa-3): superconducting temperature 1.51 K.", "Measured on RhTe2 (phase not stated): superconducting temperature 1.51 K."], "structure": {"cell": {"a": 3.922, "c": 5.405}, "sites": [["Rh", "1a", 0, 0, 0], ["Te", "2d", "1/3", "2/3", 0.254]], "relaxed_in": "r²SCAN+rVV10", "starting_structure": "a calculated one from the Materials Project"}, "ground_state": {"method": "r²SCAN+rVV10", "program": "dft", "energy_above_hull_meV_per_atom": 38, "magnetic_order": "none"}, "notes_on_the_results": {"notes": ["The values aren't for the structure given, but for the one to which it relaxes again in PBEsol without dispersion forces or spin–orbit coupling, where its volume is 2.6% smaller.", "The anisotropic transition temperature is from equations that let the gap vary over the Fermi surface, and follow the density of states away from the Fermi level. At a quarter of that temperature, the middle 90% of the states at the Fermi level have gaps of 0.21 to 0.32 meV, a spread of 42% of their mean.", "With an eighth of the points on the mesh for the Fermi surface, λ comes out within 1%, and the transition within 0.1 K. The full mesh's density of states is within 3% of the converged one. The phonons' own mesh wasn't refined. At q = (0.5, 0, 0) and q = (0.5, 0, 0.5) in the reciprocal axes of the cell that is given, where a distortion would double the primitive cell, the phonons are merely interpolated, so an instability there could be missed.", "The remaining notes are on the crystal's structure and ground state.", "The crystal lies 38 meV per atom above another structure of this formula, one built by analogy with a form of IrTe₂, in space group C2/m."]}, "run_times": {"this_property": ["PBEsol single point (3 atoms, 144 k-points): 3 s on 4 vCPUs (Intel Xeon Platinum 8375C).", "PBEsol relaxation, 2 runs (3 atoms): 8 s (700 k-points, 7 steps) and 16 s (3,757 k-points, 6 steps) on 4 vCPUs (Intel Xeon 6975P-C).", "PBEsol+SOC DFPT electron–phonon coupling with its ground state, Boltzmann resistivity and Eliashberg equations (3 atoms, 486 k-points, 18-point q-mesh, 18,000-point fine k- and q-mesh): 23 min on 60 vCPUs (AMD EPYC).", "Together these used 23 vCPU-hours."]}}